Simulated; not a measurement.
{"title": "On amorphous AlF₃, one Al atom takes 3 hfac in exchange for the surface's halide", "sort": "ligand exchange", "process": "A model of a step in thermal atomic layer etching. Materials and reagents are varied systematically, so this pair needn't be a known or workable etch.", "surface": "amorphous AlF₃. The reacting atom is one of the top Al atoms, chosen for its low coordination. It starts with 5 F as neighbours, of which 1 F is terminal.", "notation": "Each energy is that of its equation's right side less the left, so it's negative where energy is released. What isn't in square brackets is a gas. hfac is hexafluoroacetylacetonate.", "series": [{"series": "On fluorides and fluorinated surfaces, a metal atom takes 3 hfac in exchange for the surface's halide", "what_changes": "the surface", "here": "amorphous AlF₃"}, {"series": "On surfaces of AlF₃, a metal atom takes 3 hfac in exchange for the surface's halide", "what_changes": "the face or the site", "here": "amorphous AlF₃"}, {"series": "On amorphous AlF₃, one Al atom takes 3 of an anionic ligand in exchange for the surface's halide", "what_changes": "the ligand", "here": "hfac"}, {"series": "On amorphous AlF₃, one Al atom takes one hfac after another", "what_changes": "their number", "here": 3}, {"series": "On fluorides and fluorinated surfaces, a metal atom takes as many hfac as its valence", "what_changes": "the surface", "here": "amorphous AlF₃"}], "method": {"slab": "The slab is the lowest of 16 melts that were quenched within about 25 ps by the learned potential PET-MAD with D3(BJ). Both its sides were relaxed in r²SCAN+rVV10 before its lowest atoms were held. For this record DFT relaxed all but the 46 held atoms of the slab's 104 (Al₂₆F₇₈), in a periodic cell of 11.80 by 11.80 Å at 90° (1.39 nm²) that is 30 Å high.", "dft": "Plane-wave PAW DFT in our DFT code, with a cutoff of 570 eV (around which the plane waves fade out), the Γ point alone, Gaussian smearing of 0.02 eV and a dipole correction. Each gas is one molecule in a box, at the same cutoff. Structures were converged on r²SCAN+rVV10's own forces, to 0.03 eV/Å unless a doubt says otherwise, by our optimiser, in which a learned potential only chooses the next point. Each energy is then a single point with a search for lower electronic states, magnetic ones included. The values in HSE06-D3(BJ), rev-vdW-DF2, RPBE and ωB97M-V are such single points on r²SCAN+rVV10's structures, and not those methods' own minima or saddles. RPBE has no dispersion term, so can put a state that dispersion binds, as it does a large adsorbed molecule, far too high.", "search": "Each changed surface was searched with the potential PET-MAD-S 1.6, learned from r²SCAN without spin, with D3(BJ) added, in 432 to 576 relaxations from random starts, short hot dynamics, ligands placed anew and hops of anions. Only forms in which every ligand is whole and bonded to the reacting atom, and no other metal atom has moved by over 1.6 Å, were counted. Those counts include a deeper search, from new starts and with more moves of anions, for the surface with 2 hfac on its Al atom and 2 F fewer, the surface with 3 hfac on its Al atom and 3 F fewer and the surface without its Al atom and 3 F. The vacancy was also searched without the limit on moves, which gained 0.1 eV at most. Molecules' shapes and spins were searched with the learned potential OrbMol-v2. DFT relaxed the lowest one or few of each, and its own lowest is given. A lower form may exist."}, "known_errors": ["This sort missed our check against the temperatures at which chlorosilanes and TiCl₄ begin to etch fluoride powders, which tests only an order. Over 17 cases, the energy of an atom's whole removal from one flat face in r²SCAN+rVV10 put 28 of 38 like pairs (74%) in the measured order, where the mark was 75% and chance gives 50%. Those cases rest on seven slabs, and no other ligand or sort of surface was tested.", "A search with twice the effort and another seed led DFT to a form of one of the changed surfaces over 0.1 eV lower in 11 of 46 repeated cases (by up to 1.33 eV). Those repeats were made without any deeper search. On halides, slabs with 1.5 to 2.1 times the atoms changed 12 cases' energies by 0.076 eV on average (2.1% of their mean size), and by at most 0.22. VASP, on the same structures and where it found the same total moments, changed 26 cases' energies by 0.035 eV on average (1.3% of their mean size), and by at most 0.18. A finer k-mesh changed 24 cases' energies by 0.007 eV on average (0.2% of their mean size), and by at most 0.08.", "With two or more ligands on the atom, one search alone can miss a far lower form. ", "Molecules and crystals passed our check of the changes between like cases, against measured or tabulated enthalpies, which include the vibrations that these energies lack. r²SCAN+rVV10's mean errors, with their shares of the enthalpies' mean size, were 0.17 eV (5%) for 19 sublimations of halides, 0.10 eV (9%) for 13 gaseous dimers and adducts, 0.31 eV (33%) for 9 gas reactions that each exchange two to four F for Cl (half of it from InF₃ alone) and 0.33 eV (35%) for 4 reactions that form gaseous acetylacetonates. In the first two groups its values mostly lie above the enthalpies. On r²SCAN+rVV10's structures the four shares were 4, 8, 50 and 52% in HSE06-D3(BJ); 11, 10, 39 and 46% in rev-vdW-DF2; 43, 42, 41 and 53% in RPBE; 4, 5, 35 and 24% in ωB97M-V.", "Energies are electronic ones, extrapolated to no smearing, with no zero-point, thermal or entropy terms and no spin–orbit coupling. They hold for this slab and coverage, and the slab's size wasn't varied for this case.", "These are differences between minima. No barrier was calculated, nor any decomposition of the ligands, and each gas is the one written molecule, though some would condense or form larger ones."], "doubts": ["An amorphous surface has many unlike sites, and this is one site of one small model.", "Some of these results are doubtful; see the notes after them."], "values": [{"quantity": "energy to take up the last ligand from its acid", "definition": "[the surface with 2 hfac on its Al atom and 2 F fewer] + Hhfac → [the surface with 3 hfac on its Al atom and 3 F fewer] + HF", "eV": {"r²SCAN+rVV10": 0.6, "HSE06-D3(BJ)": 0.72, "rev-vdW-DF2": 0.71, "RPBE": 1.63, "ωB97M-V": 0.57}, "agreement": "The 4 methods with dispersion agree on the sign, and span 0.15 eV, or 25% of r²SCAN+rVV10's value. RPBE, without dispersion, has the same sign as r²SCAN+rVV10."}, {"quantity": "energy for the atom to leave with its ligands", "definition": "[the surface with 3 hfac on its Al atom and 3 F fewer] → [the surface without its Al atom and 3 F] + Al(hfac)₃", "eV": {"r²SCAN+rVV10": 2.88, "HSE06-D3(BJ)": 2.24, "rev-vdW-DF2": 2.13, "RPBE": -0.76, "ωB97M-V": 2.75}, "agreement": "The 4 methods with dispersion agree on the sign, and span 0.75 eV, or 26% of r²SCAN+rVV10's value. RPBE, without dispersion, has the opposite sign to r²SCAN+rVV10."}, {"quantity": "energy for the atom to leave as its plain halide", "definition": "[the starting surface] → [the surface without its Al atom and 3 F] + AlF₃", "eV": {"r²SCAN+rVV10": 4.39, "HSE06-D3(BJ)": 3.93, "rev-vdW-DF2": 3.69, "RPBE": 2.43, "ωB97M-V": 4.2}, "agreement": "The 4 methods with dispersion agree on the sign, and span 0.70 eV, or 16% of r²SCAN+rVV10's value. RPBE, without dispersion, has the same sign as r²SCAN+rVV10."}, {"quantity": "energy of the whole removal from this site", "definition": "[the starting surface] + 3 Hhfac → [the surface without its Al atom and 3 F] + Al(hfac)₃ + 3 HF", "eV": {"r²SCAN+rVV10": 2.84, "HSE06-D3(BJ)": 2.47, "rev-vdW-DF2": 2.47, "RPBE": 1.97, "ωB97M-V": 2.61}, "agreement": "The 4 methods with dispersion agree on the sign, and span 0.37 eV, or 13% of r²SCAN+rVV10's value. RPBE, without dispersion, has the same sign as r²SCAN+rVV10."}], "notes": ["In the search for the surface with 3 hfac on its Al atom and 3 F fewer, the learned potential met a form 0.16 eV below its own lowest, in which a ligand broke up or bonded to another atom than a metal's, and which DFT didn't calculate. That form was passed over, so the state may be metastable.", "With 3 hfac, the Al atom has moved 2.3 Å from its site, and is already partly removed."], "states": {"about": "All of these are r²SCAN+rVV10's, unless a key names another method. An atom's number is its place in the cell, and a bonded neighbour is any atom within about 1.3 times the sum of the covalent radii. A slab's gap and edges are those of the whole thin slab at its k-points, surface states and underside included, so they aren't the material's own. Where a molecule has no bound empty level, its LUMO is a state of its box. The dipole is the whole cell's, and is positive where its positive end is on top. Numbers differ from state to state. Positions are those of the reacting atom, its ligands and their bonded neighbours, or of the atoms around a vacancy, with the vacuum along +z.", "each": [{"state": "the starting surface", "formula": "Al₂₆F₇₈", "bonded_neighbours_Å": {"Al17": "F99 1.64, F79 1.80, F37 1.80, F102 1.83, F95 1.86"}, "bonds_that_tie_it_to_the_surface_Å": {"Al17": [1.8, 1.8, 1.83, 1.86]}, "bader_charges_e": {"Al17": 2.64}, "gap_eV": {"r²SCAN+rVV10": 6.56, "HSE06-D3(BJ)": 7.94}, "band_edges_from_the_vacuum_eV": {"r²SCAN+rVV10": {"highest_filled": -9.36, "lowest_empty": -2.8}, "HSE06-D3(BJ)": {"highest_filled": -10.57, "lowest_empty": -2.63}}, "dipole_e_Å": 0.62, "positions_Å": "Al17 8.90 16.93 15.01; F37 7.12 16.92 14.73; F79 10.69 17.07 14.83; F95 8.91 18.77 14.82; F99 8.87 16.38 16.55; F102 8.98 15.66 13.69"}, {"state": "the surface with 2 hfac on its Al atom and 2 F fewer", "formula": "Al₂₆C₁₀H₂O₄F₈₈", "other_starts_relaxed_by_dft_lie_higher_by_eV": [0.0], "bonded_neighbours_Å": {"Al17": "F100 1.81, F79 1.89, F37 1.89, O103 1.83, O117 1.86, O129 1.89"}, "bonds_that_tie_it_to_the_surface_Å": {"Al17": [1.81, 1.89, 1.89]}, "ligands'_bonds_to_metal_atoms_Å": ["hfac: O103–Al17 1.83, O115–Al14 1.85", "hfac: O117–Al17 1.86, O129–Al17 1.89"], "rise_from_its_starting_place_Å": 0.34, "bader_charges_e": {"Al17": 2.65, "O103": -1.33, "O115": -1.32, "O117": -1.3, "O129": -1.3, "sum over the ligands": -1.74}, "gap_eV": {"r²SCAN+rVV10": 3.08, "HSE06-D3(BJ)": 3.93}, "dipole_e_Å": 1.34}, {"state": "the surface with 3 hfac on its Al atom and 3 F fewer", "formula": "Al₂₆C₁₅H₃O₆F₉₃", "other_starts_relaxed_by_dft_lie_higher_by_eV": [0.28, 0.28, 0.34, 0.46], "bonded_neighbours_Å": {"Al17": "F96 1.73, O142 1.78, O116 1.80, O114 1.82, O128 1.86"}, "bonds_that_tie_it_to_the_surface_Å": {"Al17": [1.73]}, "ligands'_bonds_to_metal_atoms_Å": ["hfac: O102–Al14 1.90, O114–Al17 1.82", "hfac: O116–Al17 1.80, O128–Al17 1.86", "hfac: O130–Al19 1.87, O142–Al17 1.78"], "rise_from_its_starting_place_Å": 1.62, "bader_charges_e": {"Al17": 2.63, "O102": -1.32, "O114": -1.33, "O116": -1.34, "O128": -1.3, "O130": -1.3, "O142": -1.34, "sum over the ligands": -2.59}, "gap_eV": {"r²SCAN+rVV10": 3.07, "HSE06-D3(BJ)": 3.92}, "band_edges_from_the_vacuum_eV": {"r²SCAN+rVV10": {"highest_filled": -7.43, "lowest_empty": -4.36}, "HSE06-D3(BJ)": {"highest_filled": -7.94, "lowest_empty": -4.02}}, "dipole_e_Å": 1.55, "positions_Å": "Al14 8.81 19.81 13.25; Al17 10.47 17.29 16.64; Al19 14.64 16.73 14.34; F96 10.61 17.38 14.92; O102 9.15 19.83 15.12; C103 9.34 20.75 15.98; C104 8.26 21.84 16.10; F105 8.34 22.71 15.08; F106 7.04 21.29 16.09; F107 8.36 22.53 17.24; C108 10.43 20.92 16.83; C109 11.44 20.01 17.12; C110 12.54 20.47 18.09; F111 12.04 20.28 19.35; F112 13.64 19.75 17.98; F113 12.83 21.77 17.98; O114 11.48 18.79 16.85; H115 10.48 21.86 17.36; O116 9.16 17.97 17.68; C117 8.08 17.41 18.08; C118 7.26 18.32 19.00; F119 7.04 19.49 18.40; F120 7.92 18.55 20.13; F121 6.07 17.78 19.31; C122 7.65 16.14 17.78; C123 8.39 15.39 16.87; C124 7.97 13.98 16.44; F125 7.02 13.48 17.25; F126 9.04 13.19 16.50; F127 7.51 13.97 15.19; O128 9.46 15.76 16.33; H129 6.73 15.76 18.19; O130 14.37 16.33 16.15; C131 14.58 15.49 17.06; C132 15.94 14.77 17.11; F133 16.84 15.36 16.33; F134 16.42 14.78 18.38; F135 15.81 13.50 16.74; C136 13.67 15.12 18.06; C137 12.36 15.55 18.08; C138 11.42 15.06 19.19; F139 10.65 16.08 19.60; F140 12.07 14.58 20.24; F141 10.61 14.11 18.72; O142 11.84 16.32 17.22; H143 14.00 14.43 18.82"}, {"state": "Hhfac", "formula": "C₅H₂O₂F₆", "bonded_neighbours_Å": {"H1": "O14 1.01"}, "bader_charges_e": {"H1": 0.65, "O14": -1.16}}, {"state": "HF", "formula": "HF", "bonded_neighbours_Å": {"H1": "F2 0.92"}, "bader_charges_e": {"H1": 0.72, "F2": -0.72}}, {"state": "the surface without its Al atom and 3 F", "formula": "Al₂₅F₇₅", "other_starts_relaxed_by_dft_lie_higher_by_eV": [0.28, 0.29, 0.43, 0.45, 0.72], "bonded_neighbours_Å": {"F36": "Al21 1.72, Al14 1.96", "F92": "Al14 1.66", "Al10": "F100 1.73, F44 1.73, F66 1.75, F70 1.76, F59 1.83", "Al14": "F92 1.66, F35 1.85, F45 1.86, F66 1.86, F89 1.87, F36 1.96", "Al21": "F26 1.71, F36 1.72, F37 1.75, F42 1.80, F75 1.82", "Al23": "F76 1.71, F97 1.73, F59 1.74, F96 1.76, F34 1.80", "F96": "Al23 1.76, Al16 1.88", "Al16": "F30 1.63, F87 1.76, F88 1.80, F81 1.87, F96 1.88"}, "gap_eV": {"r²SCAN+rVV10": 6.15, "HSE06-D3(BJ)": 7.52}, "dipole_e_Å": 0.1, "positions_Å": "Al10 11.56 5.80 13.32; Al14 8.76 7.96 13.40; Al16 12.35 1.02 14.53; Al21 5.82 6.28 13.56; Al23 10.15 2.70 12.50; F36 7.53 6.43 13.46; F92 8.89 7.92 15.05; F96 10.89 2.07 13.97"}, {"state": "Al(hfac)₃", "formula": "AlC₁₅H₃O₆F₁₈", "bonded_neighbours_Å": {"Al1": "O16 1.88, O28 1.88, O14 1.88, O42 1.88, O2 1.88, O30 1.88"}, "bader_charges_e": {"Al1": 2.62, "O2": -1.29, "O14": -1.29, "O16": -1.29, "O28": -1.29, "O30": -1.29, "O42": -1.29}, "homo_lumo_gap_eV": {"r²SCAN+rVV10": 3.22, "HSE06-D3(BJ)": 4.06}, "positions_Å": "Al1 10.57 10.66 10.75; O2 9.05 9.56 10.57; C3 8.79 8.75 9.65; C4 7.54 7.91 9.91; F5 7.70 7.19 11.03; F6 6.48 8.70 10.07; F7 7.28 7.05 8.91; C8 9.52 8.56 8.48; C9 10.66 9.33 8.25; C10 11.44 9.17 6.94; F11 11.50 10.34 6.30; F12 12.69 8.77 7.20; F13 10.88 8.27 6.12; O14 11.14 10.20 9.03; H15 9.20 7.84 7.75; O16 9.60 12.11 10.07; C17 9.97 13.31 9.95; C18 8.89 14.23 9.38; F19 8.50 13.79 8.17; F20 7.82 14.23 10.18; F21 9.31 15.49 9.25; C22 11.22 13.82 10.28; C23 12.20 12.97 10.76; C24 13.59 13.53 11.11; F25 13.89 13.26 12.38; F26 14.52 12.95 10.33; F27 13.67 14.85 10.93; O28 12.09 11.73 10.96; H29 11.43 14.87 10.14; O30 11.52 9.18 11.43; C31 11.49 8.72 12.61; C32 12.27 7.41 12.77; F33 12.21 6.93 14.01; F34 13.56 7.60 12.45; F35 11.77 6.48 11.94; C36 10.84 9.28 13.70; C37 10.14 10.47 13.55; C38 9.48 11.13 14.76; F39 9.65 10.42 15.88; F40 8.16 11.26 14.55; F41 9.99 12.35 14.96; O42 10.00 11.13 12.48; H43 10.89 8.80 14.67"}, {"state": "AlF₃", "formula": "AlF₃", "bonded_neighbours_Å": {"Al1": "F4 1.63, F3 1.63, F2 1.63"}, "bader_charges_e": {"Al1": 2.6, "F4": -0.87}}]}, "notes_on_the_results": {"doubts": ["In the surface with 2 hfac on its Al atom and 2 F fewer the ligands come within 2.9 Å of their periodic images, so its energy is that of a crowded layer.", "In the surface with 3 hfac on its Al atom and 3 F fewer the ligands come within 2.3 Å of their periodic images, so its energy is that of a crowded layer."]}, "run_times": ["r²SCAN+rVV10 relaxation in our DFT code, with the learned potential PET-MAD choosing the steps, 19 runs (100 to 143 atoms): 39 to 187 s each on 16 vCPUs (AMD EPYC, Intel Xeon, Intel Xeon 6975P-C).", "r²SCAN+rVV10 single point in our DFT code, with a search for lower electronic states, 19 runs (100 to 143 atoms): 46 to 218 s each on 16 vCPUs (AMD EPYC, Intel Xeon, Intel Xeon 6975P-C).", "search for low forms with the learned potential PET-MAD and D3(BJ), 7 runs (100 to 143 atoms): 1,223 to 3,683 s each on 16 vCPUs (AMD EPYC, Intel Xeon).", "search for low forms with the learned potential PET-MAD and D3(BJ), 4 runs (100 to 104 atoms): 1,318 to 2,254 s each on 32 vCPUs (AMD EPYC).", "rev-vdW-DF2 single point in our DFT code, with a search for lower electronic states, 5 runs (100 to 143 atoms): 31 to 104 s each on 16 vCPUs (AMD EPYC, Intel Xeon).", "RPBE single point in our DFT code, with a search for lower electronic states, 5 runs (100 to 143 atoms): 21 to 107 s each on 16 vCPUs (AMD EPYC, Intel Xeon).", "HSE06-D3(BJ) single point in our DFT code, with a search for lower electronic states, 3 runs (100 to 130 atoms): 11 to 14 s each on one H200.", "ωB97M-V single point in our DFT code, with a search for lower electronic states, 3 runs (100 to 130 atoms): 27 to 33 s each on one H200.", "HSE06-D3(BJ) single point in our DFT code, with a search for lower electronic states (143 atoms): 279 s on 16 vCPUs (AMD EPYC).", "ωB97M-V single point in our DFT code, with a search for lower electronic states (143 atoms): 1,733 s on 16 vCPUs (Intel Xeon).", "search for a molecule's low forms with the learned potential OrbMol-v2, 4 runs (2 to 43 atoms): 16 to 205 s each on 8 vCPUs (AMD EPYC, Intel Xeon).", "r²SCAN+rVV10 relaxation of a molecule in our DFT code, with the learned potential OrbMol-v2 choosing the steps, 4 runs (2 to 43 atoms): 12 to 61 s each on 16 vCPUs (AMD EPYC).", "r²SCAN+rVV10 single point of a molecule in our DFT code, with a search for lower electronic states, 2 runs (15 to 43 atoms): 29 to 72 s each on 16 vCPUs (AMD EPYC).", "rev-vdW-DF2 single point of a molecule in our DFT code, with a search for lower electronic states, 2 runs (15 to 43 atoms): 20 to 44 s each on 16 vCPUs (AMD EPYC).", "RPBE single point of a molecule in our DFT code, with a search for lower electronic states, 2 runs (15 to 43 atoms): 13 to 28 s each on 16 vCPUs (AMD EPYC).", "HSE06-D3(BJ) single point of a molecule in our DFT code, with a search for lower electronic states, 2 runs (15 to 43 atoms): 19 to 20 s each on one H200.", "ωB97M-V single point of a molecule in our DFT code, with a search for lower electronic states, 2 runs (15 to 43 atoms): 22 to 32 s each on one H200.", "r²SCAN+rVV10 single point of a molecule in our DFT code, with a search for lower electronic states, 2 runs (2 to 4 atoms): 29 to 32 s each on 8 vCPUs (AMD EPYC).", "rev-vdW-DF2 single point of a molecule in our DFT code, with a search for lower electronic states, 2 runs (2 to 4 atoms): 18 s each on 8 vCPUs (AMD EPYC).", "RPBE single point of a molecule in our DFT code, with a search for lower electronic states, 2 runs (2 to 4 atoms): 9 to 10 s each on 8 vCPUs (AMD EPYC).", "HSE06-D3(BJ) single point of a molecule in our DFT code, with a search for lower electronic states, 2 runs (2 to 4 atoms): 19 to 20 s each on 8 vCPUs (AMD EPYC).", "ωB97M-V single point of a molecule in our DFT code, with a search for lower electronic states, 2 runs (2 to 4 atoms): 63 to 66 s each on 8 vCPUs (AMD EPYC).", "HSE06-D3(BJ) single point in our DFT code, with a search for lower electronic states (100 atoms): 17 s on one H100.", "ωB97M-V single point in our DFT code, with a search for lower electronic states (100 atoms): 36 s on one H100."]}